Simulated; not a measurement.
{"formula": "LiAgHfSe3", "space_group": "P2_1/m", "property": "spin–orbit splittings at the band edges", "method": {"name": "r²SCAN with spin–orbit coupling", "program": "dft", "known_error": "In our tests on 11 semiconductors with no atom heavier than tellurium, r²SCAN's split-off energies were typically 5% under the measured ones (in Carrier and Wei, arXiv:cond-mat/0403409), while its gaps are usually too narrow, and its spin splittings have had only one test against measurement (Sakano et al., arXiv:1205.3005)."}, "notes": ["The bands, and so the gap, were made self-consistent with spin–orbit coupling, with no atom moved.", "The crystal has an inversion, which with time reversal keeps every level twofold, so no band's spins are split.", "Coordinates of k are in the reciprocal axes of the conventional cell.", "The remaining notes are on the crystal's structure and ground state.", "r²SCAN puts Cu's and Ag's filled d levels too high, so such a compound's gap is typically 0.6 to 1.1 eV too narrow, and can close."], "values": {"r²SCAN_gap_without_the_coupling_eV": 1.36, "r²SCAN_gap_with_the_coupling_eV": 1.31, "valence_top_at": "Γ", "conduction_bottom_at": "zone-boundary point k = (0, 0, 0.5)", "valence_spin_splitting_meV": 0, "valence_spin_splitting_coefficient_α_eV_Å": 0, "conduction_spin_splitting_meV": 0, "conduction_spin_splitting_coefficient_α_eV_Å": 0}, "structure": {"cell": {"a": 8.063, "b": 3.836, "c": 9.074, "beta": 101.39}, "sites": [["Li", "2e", 0.1392, 0.25, 0.1408], ["Ag", "2e", 0.446, 0.25, 0.8911], ["Hf", "2e", 0.8194, 0.25, 0.3417], ["Se", "2e", 0.383, 0.25, 0.6057], ["Se", "2e", 0.7792, 0.25, 0.0403], ["Se", "2e", 0.9347, 0.25, 0.6521]], "relaxed_in": "r²SCAN", "starting_structure": "a calculated one from the Open Quantum Materials Database"}, "ground_state": {"method": "r²SCAN", "program": "dft", "energy_above_hull_meV_per_atom": 59, "magnetic_order": "none"}, "notes_on_the_results": {"notes": ["Without the coupling, neither edge is a threefold level that lies clear of the other bands, so no split-off energy is given."]}, "run_times": {"this_property": ["r²SCAN+SOC single point with band energies (12 atoms, 36 k-points, with a search for the band edges over many further k-points): 22 s on 16 vCPUs (Intel Xeon)."]}}